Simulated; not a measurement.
{"property": "formation energy and charge levels of a defect in a 2D semiconductor or insulator", "host": "monolayer GaS (GaSe type)", "formula": "GaS", "defect": "an interstitial of N inside the layer", "symbol": "N_i", "series": ["Interstitials in monolayer GaS, with what is put in changing", "Monolayers with N as an interstitial, with the host changing"], "method": "Plane-wave PAW DFT in our DFT code, on a free-standing monolayer that repeats only in its plane, with no symmetry and no vibrations. r²SCAN+rVV10 made 86 rough relaxations in a cell of 48 sites at one k-point, from different sites, remade bonds, random moves and net spins, and from the lowest neutral shapes among 120 relaxations in a learned potential. The search had no starts from the learned potential PET-MAD. In 3,051 other cases its starts gave a neutral form over 0.1 eV (4% of a typical gap) below the other first starts' in 1.0%, and such a form of another defect in 2.4%. That test covered only neutral states. r²SCAN+rVV10 relaxed the lowest few at each charge in the main cell of 144 sites at Γ, and HSE06, which has no dispersion here, relaxed the lowest few of those, and each charge's shape at the next. r²SCAN+rVV10 also tried HSE06's lowest. rev-vdW-DF2 relaxed only r²SCAN+rVV10's lowest, or failing that HSE06's. Each of these three functionals has its own lattice, which is held. Forces were brought under 0.025 eV/Å. The charges from −2 to +2 were tried. The screened hybrid is a single point on HSE06's structure. It is r²SCAN with a share of exact exchange that follows the sheet's calculated screening, from 15% at short range to 100% at long range. Spin–orbit coupling is only in the values that name it, which are single points with any moment along the normal. Each listed charge's lowest state in the main cell was tested by our DFT code's search for lower electronic states. A charged cell is corrected to a lone defect by our own form of the dielectric-slab correction (after Komsa and others, Phys. Rev. X 4, 031044), with r²SCAN+rVV10's static polarisabilities and the far atoms' potentials.", "lab_check_and_known_error": "This kind missed its lab check for levels, sites and ionisation energies, and passed it for the type of doping. The levels were measured by tunnelling in Mo and W dichalcogenides on substrates, while these sheets are free, and are themselves uncertain by 0.1 to 0.35 eV. With spin–orbit shifts added, HSE06's one-electron levels missed 21 measured depths by 0.30 eV on average (14% of the gap, against a mark of 10%), mostly by being shallower, and ordered 87% of clearly different pairs rightly. Its charge transition levels missed 12 by 0.29 eV (15%), the screened hybrid's by 0.27 (14%), and both ordered only 55% rightly. HSE06 had the measured type of doping in 24 of 26 cases, and the site, shape or spin in 10 of 14, some of them measured on thicker crystals, and two hosts' ionisation energies missed by 3% on average. Before doubtful measurements were set aside those were 25 of 29, 10 of 15 and, for three hosts, 6%. No formation energy was checked against a measurement. In r²SCAN+rVV10, and mostly in Mo and W dichalcogenides, a cell about twice as large moved formation energies and levels by 0.02 eV on average (under 1% of the mean energy or gap), though a shallow carrier's can move by 0.2. In that functional VASP repeated 49 formation energies to 0.02 eV on average (0.7% of their mean size), and 99 levels to under 0.01 eV (0.3% of the gap). In 59 cases from across this kind, a search with three times the starts found an HSE06 state that was over 0.1 eV lower (4% of a typical gap) at 10 of 195 charges, by up to 0.85 eV, though at none in a Mo or W dichalcogenide.", "definitions": "A defect counts as named while its guests stay near their sites and no other atom leaves its own by most of a bond. Other defects of the same atoms, such as swaps, weren't searched in full. Charge transition levels are thermodynamic, between the lowest shapes and spins found at each charge, and include the weakly screened energy of charging a sheet in vacuum. Of the band gaps, only the screened hybrid's and G₀W₀'s have that energy too, so a level just beyond another method's edge (a negative depth) can be inside a free sheet's gap. The screened hybrid's depths can be a few tenths of an eV too large, as its gap is mostly wider than G₀W₀'s and lacks spin–orbit coupling. A substrate or a dielectric would narrow the gap, and make donors and acceptors shallower. A carrier spreads over the cell if its mean weight on the outer half of the atoms is over 60% of that on all. A charge that is only such a carrier isn't counted, and a method that doesn't hold a charge has no value for its levels. A defect that is positive at mid-gap acts as a donor, and one that is negative as an acceptor, while a neutral one may still be a deep trap. There two charges are given where a level lies within 0.1 eV, and a neutral defect's spread carrier counts as given up. The screening length is 2π times the in-plane polarisability. One-electron levels are Kohn–Sham eigenvalues above that method's valence band, aligned by the far atoms with no charge correction. They're among the ten bands on either side of the last filled one, less those that spread over the cell. Without spin or spin–orbit coupling each holds two electrons. HSE06's solid reservoirs have r²SCAN+rVV10's cells, which are scaled to its own minimum unless they hold layers, chains or molecules. In a limit that is rich in one of the host's elements, the monolayer sets the other's, and no further compound is considered. A method in which the monolayer is unstable against its elements has no such limits. Heights count from the bent sheet, and nearest atoms are in Å from the defect's middle, with z along the normal. Moments are Hirshfeld's. A small v is a vacancy.", "notes": ["At the charge +2, r²SCAN+rVV10 didn't hold a further hole at the defect.", "In r²SCAN+rVV10 the level to the charge -2 lies well inside the conduction band, and isn't listed."], "host_values": {"lattice_constants_Å": {"HSE06": [3.598], "r²SCAN+rVV10": [3.577], "rev-vdW-DF2": [3.61]}, "bonds_in_HSE06_Å": {"Ga–S": [2.33], "Ga–Ga": [2.46]}, "band_gap_eV": {"HSE06": 3.24, "screened hybrid": 4.29, "r²SCAN+rVV10": 2.81, "rev-vdW-DF2": 2.43, "r²SCAN+rVV10 with spin–orbit coupling": 2.8, "G₀W₀ from r²SCAN, on HSE06's structure": 4.25}, "valence_band_from_the_vacuum_eV": {"HSE06": -6.78, "screened hybrid": -7.34, "r²SCAN+rVV10": -6.49, "rev-vdW-DF2": -6.45, "r²SCAN+rVV10 with spin–orbit coupling": -6.49}, "static_screening_length_in_r²SCAN+rVV10_Å": 32.8, "carriers_trapped_by_the_perfect_sheet": {"about": "In the same cells and methods, the sheet with no defect was searched for a pair of holes or of electrons that traps itself, from joined atoms and broken bonds, and in HSE06 for a single carrier, from a few distortions. A positive depth means that they are lower trapped than in the band, and a negative one that the state is metastable. No barrier to trapping was calculated, and none of this was checked against a measurement.", "states": [{"carriers": "two electrons", "structure_in_HSE06": "Of the host's atoms, these have drawn together: Ga–Ga from 4.36 to 2.71 Å. Of the host's atoms, these have drawn apart: Ga–S from 2.33 to 3.26 Å and Ga–S from 2.33 to 3.27 Å.", "transition": "(0/-2)", "below_the_conduction_band_eV": {"HSE06": -0.64, "screened hybrid": -0.13, "r²SCAN+rVV10": -0.77}}, {"carriers": "a hole", "structure_in_HSE06": "No bond is made or broken. The largest moment is 0.12 μB, on Ga.", "transition": "(+1/0)", "above_the_valence_band_eV": {"HSE06": -0.27, "screened hybrid": 0.25}}, {"carriers": "two holes", "structure_in_HSE06": "Of the host's atoms, these have drawn apart: Ga–Ga from 2.46 to 4.32 Å.", "transition": "(+2/0)", "above_the_valence_band_eV": {"HSE06": -0.43, "screened hybrid": 0.01, "r²SCAN+rVV10": -0.83}}]}, "formation_energy_eV_per_formula_unit": {"HSE06": -1.55, "r²SCAN+rVV10": -1.46, "rev-vdW-DF2": -1.28}}, "formation_energy_when_neutral_eV": {"from N₂ gas": {"HSE06": 2.21, "r²SCAN+rVV10": 1.92, "rev-vdW-DF2": 2.12}}, "energy_released_as_the_free_neutral_atom_joins_the_sheet_eV": {"HSE06": 2.69, "r²SCAN+rVV10": 2.87, "rev-vdW-DF2": 3.04}, "charge_with_the_Fermi_level_at_mid_gap": {"HSE06": "-1", "screened hybrid": "-1", "r²SCAN+rVV10": "-1", "rev-vdW-DF2": "-1"}, "charges_stable_within_the_gap": {"HSE06": [1, 0, -1], "screened hybrid": [1, 0, -1]}, "charge_transition_levels": [{"transition": "(+1/0)", "from_the_vacuum_eV": {"HSE06": -6.14, "screened hybrid": -6.36, "r²SCAN+rVV10": -6.34, "rev-vdW-DF2": -6.18, "r²SCAN+rVV10 with spin–orbit coupling": -6.34}, "above_the_valence_band_eV": {"HSE06": 0.63, "screened hybrid": 0.98, "r²SCAN+rVV10": 0.15, "rev-vdW-DF2": 0.27, "r²SCAN+rVV10 with spin–orbit coupling": 0.15}, "below_the_conduction_band_eV": {"HSE06": 2.6, "screened hybrid": 3.31, "r²SCAN+rVV10": 2.65, "rev-vdW-DF2": 2.16, "r²SCAN+rVV10 with spin–orbit coupling": 2.65}}, {"transition": "(0/-1)", "from_the_vacuum_eV": {"HSE06": -5.32, "screened hybrid": -5.29, "r²SCAN+rVV10": -5.29, "rev-vdW-DF2": -5.52, "r²SCAN+rVV10 with spin–orbit coupling": -5.29}, "above_the_valence_band_eV": {"HSE06": 1.46, "screened hybrid": 2.04, "r²SCAN+rVV10": 1.21, "rev-vdW-DF2": 0.93, "r²SCAN+rVV10 with spin–orbit coupling": 1.21}, "below_the_conduction_band_eV": {"HSE06": 1.78, "screened hybrid": 2.25, "r²SCAN+rVV10": 1.6, "rev-vdW-DF2": 1.5, "r²SCAN+rVV10 with spin–orbit coupling": 1.6}}], "agreement_of_the_methods": "HSE06, r²SCAN+rVV10 and rev-vdW-DF2 agree on the sign of the formation energy from the elements, and span 0.29 eV, or 13% of the largest. HSE06, screened hybrid, r²SCAN+rVV10 and rev-vdW-DF2 agree on its charge at mid-gap. From the vacuum, the 4 functionals' (+1/0) levels span 0.22 eV, or 7% of HSE06's gap. From the vacuum, the 4 functionals' (0/-1) levels span 0.23 eV, or 7% of HSE06's gap.", "states": [{"charge": 1, "method": "HSE06", "net_spin_μB": 0, "structure": "One N lies 0.47 Å from the sheet's middle plane, with 1 S at 1.71 Å and 2 Ga at 1.85 and 1.88 Å. Of the host's atoms, these have drawn apart: Ga–Ga from 2.46 to 3.40 Å. The sheet bends by 0.2 Å across the cell.", "Bader_charges_e": ["N -1.48"], "one_electron_levels_in_the_gap_eV": {"HSE06": ["2.93: empty, 63% on Ga, 36% on S", "3.19: empty, 53% on Ga, 42% on S, 5% on N"], "r²SCAN+rVV10 with spin–orbit coupling": ["2.46 (×2): empty", "2.64 (×2): empty", "2.70 (×2): empty"]}, "charge_correction_eV": 0.8, "nearest_atoms": ["N 0.00 0.00 -0.46", "S 0.00 1.34 -1.51", "Ga 0.00 -1.14 -1.91", "Ga 0.00 -0.35 1.39", "Ga 1.95 2.58 -1.00", "Ga -1.96 2.58 -1.00", "S 0.00 1.63 2.50", "S 1.98 -1.83 -2.60", "S -1.98 -1.83 -2.60", "S -1.76 -1.63 2.18", "S 1.76 -1.63 2.18"], "next_states_found": [{"higher_by_eV": {"HSE06": 0.09}, "net_spin_μB": 0, "structure": "One Ga lies 1.03 Å outwards and 0.09 Å sideways from a site of Ga, with 3 S at 2.21 Å. From it, that site's other neighbours are 1 Ga at 3.72 Å. One N lies 0.23 Å from the sheet's middle plane, in a hollow, with 3 Ga at 1.85, 1.90 and 1.93 Å. Of the host's atoms, these have drawn together: Ga–Ga from 3.60 to 2.79 Å. Of the host's atoms, these have drawn apart: Ga–Ga from 2.46 to 3.19 Å. The sheet bends by 0.3 Å across the cell."}, {"higher_by_eV": {"HSE06": 0.81}, "net_spin_μB": 2, "structure": "One N lies in the sheet's middle plane, bridging two atoms, with 2 Ga at 1.87 Å. Of the host's atoms, these have drawn apart: Ga–Ga from 2.46 to 3.44 Å."}]}, {"charge": 0, "method": "HSE06", "net_spin_μB": 1, "structure": "One N lies in the sheet's middle plane, bridging two atoms, with 2 Ga at 1.85 Å. Of the host's atoms, these have drawn apart: Ga–Ga from 2.46 to 3.45 Å.", "largest_moments_μB": ["N 0.78"], "Bader_charges_e": ["N -1.19"], "one_electron_levels_in_the_gap_eV": {"HSE06": ["0.04: up, filled, 63% on S, 36% on Ga", "0.07: down, filled, 60% on S, 36% on Ga", "2.11: down, empty, 64% on N, 22% on S, 14% on Ga"], "r²SCAN+rVV10 with spin–orbit coupling": ["0.06 (×2): filled", "1.37: empty"]}, "nearest_atoms": ["N 0.00 0.00 0.00", "Ga 0.00 0.67 1.72", "Ga 0.00 0.67 -1.72", "Ga 1.82 -2.26 1.23", "Ga 1.82 -2.26 -1.23", "Ga -1.82 -2.26 1.23", "Ga -1.82 -2.26 -1.23", "S 1.92 -0.30 -2.53", "S -1.93 -0.30 2.53", "S 1.93 -0.30 2.53", "S -1.93 -0.30 -2.53"], "next_states_found": [{"higher_by_eV": {"HSE06": 0.29}, "net_spin_μB": 1, "structure": "One N lies 0.18 Å from the sheet's middle plane, in a hollow, with 3 Ga at 1.85, 1.87 and 1.98 Å. Of the host's atoms, these have drawn apart: Ga–Ga from 2.46 to 3.28 Å. The sheet bends by 0.2 Å across the cell."}, {"higher_by_eV": {"HSE06": 0.99}, "net_spin_μB": 1, "structure": "One Ga lies 0.12 Å outwards and 0.94 Å sideways from a site of Ga, with 1 N at 1.87 Å, 2 S at 2.31 Å and 2 Ga at 2.91 Å. From it, that site's other neighbours are 1 S at 2.88 Å and 1 Ga at 3.05 Å. One N lies 0.72 Å inwards and 0.67 Å sideways from a site of Ga, with 1 S at 1.68 Å and 2 Ga at 1.88 Å. Around a taken site of Ga, Ga–S has closed from 4.09 to 3.37 Å. The sheet bends by 0.2 Å across the cell."}]}, {"charge": -1, "method": "HSE06", "net_spin_μB": 0, "structure": "One Ga lies 0.43 Å inwards and 0.85 Å sideways from a site of Ga, with 1 N at 1.97 Å, 2 S at 2.38 and 2.41 Å and 2 Ga at 2.41 and 2.87 Å. From it, that site's other neighbours are 1 S at 3.23 Å. One N lies 0.17 Å from the sheet's middle plane, in a hollow, with 3 Ga at 1.82, 1.84 and 1.97 Å. Of the host's atoms, these have drawn apart: Ga–Ga from 2.46 to 3.33 Å.", "Bader_charges_e": ["Ga +1.04", "N -1.64"], "one_electron_levels_in_the_gap_eV": {"HSE06": ["0.07: filled, 53% on S, 30% on Ga, 17% on N", "0.19: filled, 54% on S, 34% on Ga, 13% on N", "0.43: filled, 58% on S, 32% on Ga, 10% on N"], "r²SCAN+rVV10 with spin–orbit coupling": ["0.10 (×2): filled", "0.27 (×2): filled", "0.49 (×2): filled"]}, "charge_correction_eV": 0.78, "nearest_atoms": ["Ga 0.93 -0.13 -0.79", "N -0.93 0.13 -0.19", "Ga -1.55 -0.11 1.50", "Ga -1.75 -0.13 -1.82", "S 1.64 1.78 -2.08", "S 3.57 -1.23 -2.29", "S 0.08 -1.33 -2.66", "Ga 1.82 -0.31 1.45", "Ga -0.17 2.92 -1.23", "S -1.88 2.06 -2.61", "Ga -0.11 2.93 1.24", "Ga -0.01 -3.21 -1.30", "S 0.06 -1.34 2.64", "S -1.84 1.98 2.49", "Ga 3.49 2.84 -1.17", "Ga 5.30 -0.26 -1.25", "Ga 3.61 -3.22 -1.26"], "next_states_found": [{"higher_by_eV": {"HSE06": 0.32}, "net_spin_μB": 0, "structure": "One N lies in the sheet's middle plane, bridging two atoms, with 2 Ga at 1.80 Å. Of the host's atoms, these have drawn apart: Ga–Ga from 2.46 to 3.20 Å."}]}], "lowest_neutral_shapes_of_the_search": [{"method": "r²SCAN+rVV10, roughly, in the small cell", "above_the_lowest_eV": 0.0, "net_spin_μB": 1, "structure": "One N lies in the sheet's middle plane, bridging two atoms, with 2 Ga at 1.85 Å. Of the host's atoms, these have drawn apart: Ga–Ga from 2.44 to 3.42 Å."}, {"method": "r²SCAN+rVV10, roughly, in the small cell", "above_the_lowest_eV": 0.23, "net_spin_μB": 1, "structure": "One N lies 0.17 Å from the sheet's middle plane, in a hollow, with 3 Ga at 1.85, 1.87 and 2.02 Å. Of the host's atoms, these have drawn apart: Ga–Ga from 2.44 to 3.27 Å."}, {"method": "r²SCAN+rVV10, roughly, in the small cell", "above_the_lowest_eV": 0.94, "net_spin_μB": 1, "structure": "One N lies 1.78 Å from the sheet's middle plane, with 1 S at 1.67 Å and 2 Ga at 1.95 Å. Of the host's atoms, these have drawn apart: Ga–S from 2.33 to 3.03 Å and Ga–S from 2.33 to 3.12 Å."}], "run_times": ["r²SCAN+rVV10 single point in our DFT code (48 atoms): 14 s on 4 vCPUs (AMD EPYC).", "r²SCAN+rVV10 rough relaxations of the search, up to eight in turn, in our DFT code, 16 runs (49 atoms): 61 to 1,372 s each on 4 vCPUs (AMD EPYC 9755).", "relaxations with a learned potential, and not DFT (49 atoms): 7 s on one shared H100.", "r²SCAN+rVV10 single point in our DFT code, 5 runs (144 to 145 atoms): 40 to 239 s each on 16 vCPUs (AMD EPYC, AMD EPYC 9755).", "r²SCAN+rVV10 relaxation in our DFT code, 12 runs (145 atoms): 182 to 653 s each on 16 vCPUs (AMD EPYC 9755).", "HSE06 single point in our DFT code (144 atoms): 17 s on one H200.", "HSE06 relaxation in our DFT code, 9 runs (145 atoms): 16 to 43 s each on one H100.", "HSE06 search for a lower electronic state in our DFT code, 4 runs (145 atoms): 54 to 59 s each on one H100.", "r²SCAN+rVV10 search for a lower electronic state in our DFT code, 4 runs (145 atoms): 282 to 643 s each on 16 vCPUs (AMD EPYC 9755, Intel Xeon 6975P-C).", "screened hybrid single point in our DFT code (144 atoms): 36 s on one H200.", "screened hybrid single point with a search for a lower electronic state in our DFT code, 3 runs (145 atoms): 56 to 149 s each on one H100.", "rev-vdW-DF2 single point in our DFT code (144 atoms): 67 s on 16 vCPUs (AMD EPYC).", "rev-vdW-DF2 relaxation with a search for a lower electronic state in our DFT code, 3 runs (145 atoms): 150 to 682 s each on 16 vCPUs (AMD EPYC 9755, Intel Xeon 6975P-C).", "r²SCAN+rVV10 spin–orbit single point in our DFT code (144 atoms): 14 s on one H200.", "r²SCAN+rVV10 spin–orbit single point with a search for a lower electronic state in our DFT code, 3 runs (145 atoms): 18 to 44 s each on one H100."]}